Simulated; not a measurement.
{"formula": "BaGeTeO6", "space_group": "P312", "property": "elastic stiffness", "method": {"name": "r²SCAN, from the stresses under strains of about 1% with the atoms relaxed, at 0 K", "program": "dft", "known_error": "In our tests of r²SCAN on semiconductors and insulators without moments, the bulk modulus was typically 6% from the measured one (167 crystals), and the shear modulus 4%, mostly too high (57)."}, "notes": ["The constants are the independent ones, in Voigt's notation, with x along a and y in the plane of a and b.", "The first three moduli are a polycrystal's, as Hill's means of Reuss's and Voigt's bounds, and they give the sound speeds and the Debye temperature. The hydrostatic bulk modulus is a single crystal's, in the limit of zero pressure. The minimum conductivity is Cahill's estimate of what vibrations alone would carry in the same solid fully disordered, at high temperature, and isn't the crystal's.", "An elastically stable crystal can still have unstable vibrations.", "The values leave out spin–orbit coupling.", "The remaining notes are on the crystal's structure and ground state.", "The gap in r²SCAN is typically 20 to 30% too narrow, by our tests."], "values": {"bulk_modulus_GPa": 106, "shear_modulus_GPa": 49.5, "young_modulus_GPa": 129, "poisson_ratio": 0.3, "elastically_stable": true, "elastic_constants_GPa": {"C11": 233, "C12": 99.7, "C13": 53.9, "C33": 133, "C44": 38.4, "C15": -18.6}, "density_g_per_cm3": 5.44, "hydrostatic_bulk_modulus_GPa": 100, "bulk_modulus_bounds_GPa": [100, 113], "shear_modulus_bounds_GPa": [44.3, 54.7], "universal_anisotropy_index": 1.3, "bulk_over_shear_modulus": 2.15, "young_moduli_along_x_y_z_GPa": [165, 165, 115], "linear_compressibilities_along_x_y_z_per_TPa": [2.06, 2.06, 5.86], "longitudinal_sound_speed_km_per_s": 5.63, "transverse_sound_speed_km_per_s": 3.02, "mean_sound_speed_km_per_s": 3.37, "debye_temperature_K": 409, "minimum_lattice_thermal_conductivity_W_per_m_K": 1.1}, "structure": {"cell": {"a": 5.11, "c": 5.848}, "sites": [["Ba", "1a", 0, 0, 0], ["Ge", "1d", "1/3", "2/3", 0.5], ["Te", "1f", "2/3", "1/3", 0.5], ["O", "6l", 0.0039, 0.3885, 0.6856]], "relaxed_in": "r²SCAN", "starting_structure": "a calculated one, made by putting other elements into a structure from the Materials Project or the Crystallography Open Database and relaxing it with the learned potential PET-OMat"}, "ground_state": {"method": "r²SCAN", "program": "dft", "energy_above_hull_meV_per_atom": 0, "magnetic_order": "none"}, "run_times": {"this_property": ["r²SCAN relaxation in a fixed cell for the elastic constants, 4 runs (9 atoms, 150 k-points): from 25 s to 75 s (both of those: 5 steps) on 4 vCPUs (Intel Xeon), summing to 2.9 min.", "r²SCAN relaxation in a fixed cell for the elastic constants (9 atoms, 150 k-points, 1 step): 4 s on 16 vCPUs (AMD EPYC).", "Together these used 13 vCPU-minutes."]}}